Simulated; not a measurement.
{"material": "Ruddlesden–Popper Sr₃Ti₂O₇, stress-free", "wanted": "its permittivity, soft modes and gap, as a capacitor's dielectric", "series": ["Ruddlesden–Popper Srₙ₊₁TiₙO₃ₙ₊₁, stress-free: n changes", "Ruddlesden–Popper A₃Ti₂O₇, stress-free: A changes", "Ruddlesden–Popper Sr₃M₂O₇, stress-free: M changes"], "method": "Plane-wave PAW DFT in VASP 6.6.1 (a patched build, r10), at 0 K and without spin, in a neutral periodic cell, Sr₆Ti₄O₁₄. It has a cutoff of 600 eV, mostly the GW potentials, a correction for Pulay stress, and 16 k-points, moved a quarter of a step off Γ. The learned potential PET-MAD searched for distortions from 34 shaken starts, and PBEsol relaxed its lowest minimum. Each functional relaxed the atoms and the lattice itself, and went on downhill wherever a vibration at Γ was unstable, alone or with a strain, whose stiffness was taken from the learned potential. So only distortions with this cell's period were tried. Force constants are by central differences: along all 69 directions in PBEsol, and along the soft and polar ones (15 in r²SCAN+rVV10 and 15 in the LDA) in the others, with PBEsol's between the rest. Optical permittivities and Born charges are by perturbation theory, which VASP doesn't have for meta-GGAs. So each permittivity that is labelled r²SCAN+rVV10 has that functional's structure and forces, but PBEsol's optical part and Born charges on that structure. For fields of 1 MV/cm, the atoms are relaxed at fixed strain under the field's forces on their zero-field Born charges, with the symmetry that the field leaves. Gaps are on a finer mesh through Γ. A hybrid's is for the r²SCAN+rVV10 structure, as PBEsol's gap there plus the hybrid's change from it on a coarse mesh. The dielectric-dependent hybrid is PBE0 with its share of exact exchange set to 1 over PBEsol's mean optical permittivity there.", "definitions": "Permittivities are relative and at fixed strain, for one domain with classical ions at 0 K, and have no part from moving walls, hopping defects or carriers. a, b and c are the conventional axes of the ideal Ruddlesden–Popper structure, as this cell deforms them. Where it shears them, values along a, b and c are along the three perpendicular directions that lie nearest to them. A mean is a third of the trace. A numerical range is for every force constant being 0.1 eV/Å² stiffer or softer, and a permittivity is given as over a value where a direction that carries a dipole is too flat to resolve. The permittivity between two fields is the change in electric displacement over the change in field, each applied to the relaxed cell. An axis's soft mode is the lowest transverse vibration that gives at least a tenth of the ions' permittivity along it, or else the one that gives most. Where several give about a tenth, a slight change in the forces can change which that is. A negative frequency is an imaginary one. A polar distortion is one that allows a polarisation which the ions on their ideal sites wouldn't, and may be only a dopant's off-centring. Shifts are from the nearest ideal sites, less the anions' mean shift. Their polarisation has no part from the electrons, and includes that of the atoms that move around a dopant or vacancy, which isn't ferroelectricity. Space groups hold within 0.012 Å, and coordinations are Hoppe's effective ones. A cell's framework is the bonds of the cations on Ti's sites, up to 1.3 times each one's mean length. The cell counts as its phase while it keeps most of the ideal framework's bonds, gains few others, and keeps roughly its shape, so it may be tilted, distorted, or rebuilt around a dopant.", "known_errors": ["Against measurements, where the first method is judged by marks that were set beforehand. In these checks alone, a cell with any polar distortion counts as having a 1/ε of 0, since none of the measured crystals is ferroelectric.", "1/ε of titanates and KTaO₃ at room temperature, in r²SCAN+rVV10, PBEsol and the LDA: 5 values are off by a mean 46%, 61% and 32%, or with signs −43%, −61% and −12% (mark 20%). That misses. Scored again afterwards, with each polar cell's own permittivity: 5 values are off by a mean 36%, 42% and 32%, or with signs −33%, −41% and −12%.", "1/ε of rutile, titanates and BaZrO₃ under 50 K, in r²SCAN+rVV10, PBEsol and the LDA: 6 values are off by a mean 32%, 49% and 31%, or with signs −27%, −49% and −2.7% (mark 20%). That misses.", "1/ε between undoped oxides or their axes, in r²SCAN+rVV10, PBEsol and the LDA: 20 changes are off by 23%, 24% and 26% of their mean size (mark 50%); the sign is right in 20, 20 and 20 of 20 (mark 80%). That passes. Scored again afterwards, with each polar cell's own permittivity: 20 changes are off by 24%, 26% and 26% of their mean size; the sign is right in 20, 19 and 20 of 20.", "Whether a crystal, alloy or strained film is ferroelectric when cold, in r²SCAN+rVV10, PBEsol and the LDA: it's right in 17, 15 and 17 of 19 (mark 80%). That passes.", "SrTiO₃'s permittivity between ±1 MV/cm at room temperature, from a fit that is probably extrapolated, and which of two directions in rutile a field lowers more, in r²SCAN+rVV10, PBEsol and the LDA: 1 value is off by 39%, 54% and 17%, or with signs 39%, 54% and 17% (mark 30%); the sign is right in 1, 1 and 1 of 1 (mark 100%). That misses.", "Undoped oxides' soft modes at room temperature, in r²SCAN+rVV10, PBEsol and the LDA: 11 values are off by a mean 17%, 27% and 15%, or with signs −14%, −27% and −9% (mark 15%). That misses.", "Undoped oxides' lattice constants at room temperature, in r²SCAN+rVV10, PBEsol and the LDA: 12 values are off by a mean 0.2%, 0.3% and 1.2%, or with signs −0.2%, −0.3% and −1.2% (mark 0.5%). That passes.", "Undoped oxides' optical permittivity, which for the first method is PBEsol's on its structure, in r²SCAN+rVV10, PBEsol and the LDA: 7 values are off by a mean 15%, 16% and 15%, or with signs 15%, 16% and 15% (mark 10%). That misses.", "Undoped oxides' gaps, mostly optical ones, in HSE06, the dielectric-dependent hybrid, r²SCAN+rVV10, PBEsol and the LDA: 18 values are off by a mean 8%, 6%, 29%, 42% and 40%, or with signs −2.6%, 3.0%, −29%, −42% and −40% (mark 10%); 11 changes are off by 38%, 20%, 38%, 48% and 43% of their mean size (mark 50%); the sign is right in 10, 11, 10, 9 and 10 of 11 (mark 80%). That passes.", "A ferroelectric cell's permittivity is that of one frozen domain. So a dopant or strain that makes it more polar can lower it here, and yet raise it at room temperature, by bringing the Curie point nearer. No such permittivity has a check against measurements.", "A finer k-mesh moved a soft mode's force constant by up to 0.1 eV/Å² in rutile, anatase and SrTiO₃, which is about 3% of a permittivity of 100, and 30% of one of 1,000. Equivalent axes can differ by as much. Four cases were repeated whole on finer meshes, which moved their gaps by under 1%.", "In the first 63 repeats in Quantum ESPRESSO, with other potentials, PBEsol's 1/ε differed by a median 3%. Soft crystals differed more: KTaO₃'s permittivity was about 330 here and 2,500 there, and BaO's 109 and 75.", "The learned potential slightly favours polar forms. Of the first 135 cells that were searched again from another seed, two ended lower, by 1 and 4 meV per formula unit. "], "static_permittivity_along_a_b_c": {"r²SCAN+rVV10": [138, 138, 27.9], "PBEsol": [193, 193, 29.4], "LDA": [121, 121, 26.9]}, "mean_static_permittivity": {"r²SCAN+rVV10": 101, "PBEsol": 139, "LDA": 89.6}, "optical_permittivity_along_a_b_c": {"PBEsol on the r²SCAN+rVV10 structure": [5.54, 5.54, 5.26], "PBEsol": [5.53, 5.53, 5.26], "LDA": [5.55, 5.55, 5.28]}, "along b (the most polarisable axis in PBEsol)": {"static_permittivity's_numerical_range": {"r²SCAN+rVV10": [129, 147], "PBEsol": [176, 214], "LDA": [114, 129]}, "permittivity_between_fields_of_±1_MV_per_cm": {"r²SCAN+rVV10": 113, "PBEsol": 136, "LDA": 106}, "polarisation_gained_in_each_field_uC_per_cm2": {"r²SCAN+rVV10": [9.93, 9.93], "PBEsol": [11.94, 11.94], "LDA": [9.28, 9.28]}, "energy_stored_in_each_field_J_per_cm3": {"r²SCAN+rVV10": [4.53, 4.53], "PBEsol": [5.09, 5.09], "LDA": [4.35, 4.35]}}, "soft_mode_along_a_b_c_per_cm": {"r²SCAN+rVV10": [102, 102, 199], "PBEsol": [87, 87, 190], "LDA": [98, 98, 200]}, "its_share_of_the_ions'_permittivity": {"r²SCAN+rVV10": [0.26, 0.26, 0.31], "PBEsol": [0.55, 0.55, 0.34], "LDA": [0.23, 0.23, 0.32]}, "the_cell's_lowest_and_highest_optical_vibration_per_cm": {"PBEsol": [51, 814]}, "gap_eV": {"r²SCAN+rVV10": 2.35, "PBEsol": 1.92, "LDA": 1.91, "HSE06": 3.47, "dielectric-dependent hybrid": 3.61}, "dielectric-dependent_hybrid's_share_of_exact_exchange": 0.184, "space_group": {"r²SCAN+rVV10": "I4/mmm", "PBEsol": "I4/mmm", "LDA": "I4/mmm"}, "a_b_c_A": {"r²SCAN+rVV10": [3.891, 3.891, 20.293], "PBEsol": [3.886, 3.886, 20.222], "LDA": [3.85, 3.85, 20.031]}, "angles_deg": {"r²SCAN+rVV10": [90.0, 90.0, 90.0], "PBEsol": [90.0, 90.0, 90.0], "LDA": [90.0, 90.0, 90.0]}, "volume_per_formula_unit_A3": {"r²SCAN+rVV10": 153.58, "PBEsol": 152.72, "LDA": 148.43}, "mean_polar_shift_of_Ti_along_a_b_c_A": {"r²SCAN+rVV10": [0.0, 0.0, 0.0], "PBEsol": [0.0, 0.0, 0.0], "LDA": [0.0, 0.0, 0.0]}, "mean_angle_at_the_anions_that_join_octahedra_deg": {"r²SCAN+rVV10": 178.6, "PBEsol": 178.5, "LDA": 178.5}, "what_explains_them_in_r²SCAN+rVV10": {"by_element": {"Sr": {"mean_bond_A": 2.689, "shortest_bond_A": 2.473, "coordination": 9.8, "largest_shift_A": 0.02, "mean_PBEsol_born_charge_along_a_b_c_e": [2.44, 2.44, 2.68]}, "Ti": {"mean_bond_A": 1.952, "shortest_bond_A": 1.946, "coordination": 6.0, "largest_shift_A": 0.04, "mean_PBEsol_born_charge_along_a_b_c_e": [7.08, 7.08, 5.84]}, "O": {"largest_shift_A": 0.05, "mean_PBEsol_born_charge_along_a_b_c_e": [-3.07, -3.07, -2.82]}}, "framework's_bonds": {"ideal": 24, "lost": 0, "new": 0}, "valence_edge": {"over_the_mean_potential_at_the_oxygen_cores_eV": 122.02, "elements'_shares": {"O": 0.98}}, "conduction_edge": {"over_the_mean_potential_at_the_oxygen_cores_eV": 124.37, "elements'_shares": {"Ti": 0.94}}}, "second_code": {"method": "PBEsol in Quantum ESPRESSO 7.5, with PseudoDojo's norm-conserving potentials at 100 Ry, on VASP's PBEsol structure and k-points. It has its own optical permittivity, Born charges and forces, with the ions free only along VASP's responses to fields. A negative inverse means that this structure is unstable there.", "1000_over_each_principal_static_permittivity": {"VASP": [5.2, 5.2, 34.0], "Quantum ESPRESSO": [5.5, 5.5, 34.0]}, "mean_optical_permittivity": {"VASP": 5.44, "Quantum ESPRESSO": 5.39}, "its_pressure_less_VASP's_GPa": -0.5}, "wholly_in_r²SCAN+rVV10": {"method": "The same structure and force constants, with r²SCAN+rVV10's own optical permittivity and Born charges, from finite fields on a k-mesh of their own. In tests in PBEsol, such meshes made the optical permittivity 2 to 3% too low.", "static_permittivity_along_a_b_c": [131, 131, 26.9], "optical_permittivity_along_a_b_c": [4.96, 4.96, 4.79]}, "r²SCAN+rVV10_structure": {"cell_A": [[3.89, 3.89, 0.0], [3.891, -3.891, 0.0], [-1.945, -1.945, -10.147]], "fractional_positions": {"Sr": "0.1844 0.5000 0.3688; 0.0000 0.5000 0.0000; 0.6844 0.0000 0.3688; 0.3156 0.0000 0.6312; 0.5000 0.0000 0.0000; 0.8156 0.5000 0.6312", "Ti": "0.4025 0.5000 0.8049; 0.0975 0.0000 0.1951; 0.9025 0.0000 0.8049; 0.5975 0.5000 0.1951", "O": "0.1539 0.2500 0.8079; 0.1539 0.7500 0.8079; 0.3063 0.5000 0.6125; 0.3461 0.2500 0.1921; 0.6539 0.2500 0.8079; 0.1937 0.0000 0.3875; 0.8063 0.0000 0.6125; 0.0000 0.0000 0.0000; 0.3461 0.7500 0.1921; 0.6539 0.7500 0.8079; 0.8461 0.7500 0.1921; 0.8461 0.2500 0.1921; 0.6937 0.5000 0.3875; 0.5000 0.5000 0.0000"}}, "run_times": ["a search with the learned potential PET-MAD, 3 runs (16 to 24 atoms): 47 to 157 s each on 16 vCPUs (AMD EPYC).", "PBEsol permittivity and Born charges by perturbation theory in Quantum ESPRESSO (24 atoms): 2,465 s on 16 vCPUs (AMD EPYC).", "PBEsol forces on displaced atoms in Quantum ESPRESSO, 3 runs (24 atoms): 424 to 701 s each on 16 vCPUs (AMD EPYC, Intel Xeon)."]}